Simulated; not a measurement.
{"formula": "Ag2V2O7", "space_group": "C2/m", "property": "phonon spectrum", "method": {"name": "harmonic phonons by finite displacements in r²SCAN", "program": "Our DFT code for the forces and phonopy 4.13 for the interpolation, with our own scripts for the force constants and sums", "known_error": "In our tests of r²SCAN, 11 of 136 crystals with a measured structure had an imaginary mode, and in 7 crystals whose lowest mode was at 20i to 73i cm⁻¹, VASP's lay within 9 cm⁻¹ of it."}, "notes": ["The force constants are from frozen waves at 6 distinct wavevectors, on a superlattice that is at least 9 Å across.", "The LO–TO splitting is from Born charges and ε∞ found by perturbation theory in our DFT code with PBEsol+U, on the crystal as relaxed in PBEsol+U, with a U of 5 eV on Ag and 2.4 eV on V, so the longitudinal modes and the highest frequency are less sure than the rest.", "The optical frequencies at Γ are without the shift of the longitudinal modes.", "The zone's boundary is listed only where a wave doubles the cell.", "The dispersion's lines are in the reciprocal axes of the conventional cell, and run from Γ up to the wave that doubles the primitive cell. A point with * is interpolated, which is least sure for the lowest branches, and can make a real mode imaginary. At ζ = 0 the longitudinal modes have their shift for that direction. On a superlattice under 10 Å across, a low mode with * can be off by half or more, as one was in our test of HfVGe.", "A negative frequency is an imaginary one.", "Wavevectors q are in the reciprocal axes of the conventional cell. After ≡ comes the shortest equivalent one.", "The remaining notes are on the crystal's structure and ground state.", "r²SCAN can choose the wrong magnetic order, or give one to a crystal that really has none."], "caution": "Some of these results are doubtful; see the notes after them.", "structure": {"cell": {"a": 7.785, "b": 8.852, "c": 4.986, "beta": 109.81}, "sites": [["Ag", "4g", 0, 0.3094, 0], ["V", "4i", 0.2008, 0, 0.4148], ["O", "2c", 0, 0, 0.5], ["O", "4i", 0.3827, 0, 0.7373], ["O", "8j", 0.2046, 0.1556, 0.2255]], "relaxed_in": "r²SCAN", "starting_structure": "a calculated one from the Alexandria database"}, "values": {"has_imaginary_modes": true, "most_imaginary_frequency_cm-1": -38, "most_imaginary_at": "q = (1, 0, 1/2)", "highest_frequency_cm-1": 968, "optical_frequencies_at_gamma_cm-1": [40, 47, 56, 89, 116, 129, 130, 133, 216, 219, 232, 237, 284, 290, 303, 313, 340, 350, 354, 366, 401, 409, 484, 685, 729, 758, 785, 848, 888, 926], "highest_longitudinal_frequency_at_gamma_cm-1": 965, "frequencies_at_zone_boundary_cm-1": {"q = (1, 0, 1/2)": [-38, 41, 46, 47, 69, 75, 81, 93, 117, 129, 141, 214, 216, 229, 254, 280, 286, 290, 322, 334, 347, 361, 375, 406, 413, 488, 716, 727, 805, 812, 832, 891, 940], "q = (0, 0, 1/2)": [-22, 54, 72, 72, 85, 87, 96, 130, 146, 161, 175, 190, 198, 202, 236, 250, 276, 281, 284, 328, 340, 344, 374, 444, 454, 493, 707, 724, 815, 816, 823, 884, 930], "q = (1/2, 1/2, 1/2)": [-14, 49, 52, 60, 71, 78, 103, 118, 120, 153, 177, 181, 198, 208, 226, 279, 279, 301, 317, 333, 339, 349, 370, 427, 442, 485, 682, 745, 765, 821, 849, 894, 932], "q = (1, 0, 0) ≡ (0, 1, 0)": [23, 41, 66, 73, 91, 96, 102, 129, 160, 160, 168, 182, 192, 198, 237, 249, 274, 296, 301, 312, 335, 337, 370, 442, 458, 495, 676, 762, 779, 806, 845, 889, 929], "q = (1/2, 1/2, 0)": [29, 36, 46, 58, 78, 82, 88, 117, 132, 135, 168, 184, 205, 221, 240, 269, 292, 299, 312, 326, 343, 344, 364, 433, 439, 480, 712, 720, 765, 832, 856, 881, 939]}, "dispersion_cm-1": {"(ζ, 0, 0)": {"ζ = 0": [0, 0, 0, 40, 47, 56, 89, 116, 129, 130, 133, 216, 219, 232, 238, 285, 290, 303, 313, 341, 350, 354, 377, 401, 409, 484, 729, 757, 779, 785, 848, 888, 954], "ζ = 1/2*": [36, 37, 57, 68, 72, 85, 101, 106, 115, 141, 156, 183, 216, 239, 244, 277, 293, 301, 304, 322, 324, 344, 380, 427, 444, 480, 701, 757, 783, 792, 845, 883, 946], "ζ = 1": [23, 41, 66, 73, 91, 96, 102, 129, 160, 160, 168, 182, 192, 198, 237, 249, 274, 296, 301, 312, 335, 337, 370, 442, 458, 495, 676, 762, 779, 806, 845, 889, 929]}, "(0, ζ, 0)": {"ζ = 0": [0, 0, 0, 40, 47, 56, 89, 116, 129, 133, 133, 216, 219, 232, 237, 284, 294, 303, 313, 341, 354, 359, 366, 401, 410, 484, 685, 729, 758, 848, 886, 888, 926], "ζ = 5/12*": [-31, 27, 42, 50, 64, 92, 96, 105, 122, 129, 169, 200, 203, 224, 232, 281, 292, 293, 310, 332, 344, 348, 358, 424, 430, 490, 682, 738, 760, 841, 872, 890, 926], "ζ = 1/2*": [-28, 24, 46, 51, 75, 96, 101, 109, 119, 135, 175, 194, 198, 218, 232, 275, 294, 295, 306, 329, 338, 346, 360, 429, 437, 492, 681, 742, 761, 837, 867, 890, 927], "ζ = 1": [23, 41, 66, 73, 91, 96, 102, 129, 160, 160, 168, 182, 192, 198, 237, 249, 274, 296, 301, 312, 335, 337, 370, 442, 458, 495, 676, 762, 779, 806, 845, 889, 929]}, "(0, 0, ζ)": {"ζ = 0": [0, 0, 0, 40, 47, 63, 89, 116, 129, 130, 133, 216, 219, 232, 244, 284, 290, 303, 313, 341, 350, 354, 369, 401, 409, 484, 701, 729, 785, 848, 851, 888, 928], "ζ = 1/4*": [-17, 16, 61, 65, 72, 85, 99, 103, 115, 142, 160, 210, 212, 222, 233, 278, 279, 298, 306, 330, 330, 345, 371, 426, 438, 489, 703, 727, 794, 835, 839, 888, 929], "ζ = 5/12*": [-22, 47, 72, 73, 84, 86, 96, 124, 141, 157, 173, 196, 201, 202, 236, 255, 278, 280, 288, 327, 336, 346, 373, 442, 452, 492, 706, 725, 808, 824, 824, 885, 930], "ζ = 1/2": [-22, 54, 72, 72, 85, 87, 96, 130, 146, 161, 175, 190, 198, 202, 236, 250, 276, 281, 284, 328, 340, 344, 374, 444, 454, 493, 707, 724, 815, 816, 823, 884, 930]}}, "density_of_states": {"bin_width_cm-1": 50, "percent_of_modes": [6, 13, 9, 6, 9, 9, 11, 4, 6, 4, 0, 0, 0, 2, 4, 3, 5, 4, 3, 0], "percent_imaginary": 1.8}, "mean_frequency_cm-1": null, "zero_point_energy_meV_per_atom": null, "vibrational_entropy_J_per_K_mol_atoms": null, "isochoric_heat_capacity_J_per_K_mol_atoms": null}, "ground_state": {"method": "r²SCAN", "program": "our DFT code", "energy_above_hull_meV_per_atom": 59, "magnetic_order": "antiferromagnetic"}, "notes_on_the_results": {"notes": ["There are imaginary modes at 3 of the 6 wavevectors that were calculated. The lowest calculated mode is 38i cm⁻¹ at q = (1, 0, 1/2). It has 75% of its kinetic energy on O and 24% on V. O moves furthest. So the crystal would distort at 0 K, unless zero-point motion prevents it. Heat can make such a structure stable, which harmonic phonons can't show.", "The sums over the modes don't count as values, since they need every mode to be real. With every imaginary mode, which is 1.8% of all, taken as a real one of the same size, the sums over the zone give a mean frequency of 346 cm⁻¹, a zero-point energy of 64.4 meV per atom, and at 298 K an entropy of 25.4 and a heat capacity of 19.2 J/(K·mol of atoms). The lowest gap in the spectrum runs from 389 to 401 cm⁻¹.", "The forces are those of its calculated antiferromagnetic order at 0 K.", "The remaining notes are on the crystal's structure and ground state.", "Another structure of this formula, one built by analogy with a form of Cu₂V₂O₇, in space group C2/c, lies 6 meV per atom below the crystal.", "Without a U, the gap in r²SCAN of a compound with moments on an open d shell can be several times too narrow."]}, "run_times": {"this_property": ["Our DFT code, r²SCAN single point, 90 runs (spin-polarised): from 25 s (11 atoms, 360 k-points) to 3.6 min (22 atoms, 180 k-points) on 16 vCPUs, summing to 99 min.", "Our DFT code, PBEsol+U single point, 4 runs (11 atoms, spin-polarised): from 7 s (36 k-points, light settings) to 14 s (60 k-points) on 4 vCPUs (AMD EPYC), summing to 40 s.", "Our DFT code, PBEsol+U single point, 2 runs (11 atoms, 288 k-points, spin-polarised): 15 to 17 s each on 16 vCPUs (AMD EPYC).", "Our DFT code, PBEsol+U search for the lowest filling of the orbitals, 2 runs (11 atoms, 18 k-points, spin-polarised, light settings): 7 to 8 s each on 4 vCPUs (AMD EPYC).", "Our DFT code, PBEsol+U relaxation (11 atoms, 120 k-points, spin-polarised, 7 steps): 16 s on 16 vCPUs (AMD EPYC).", "Our DFT code, PBEsol+U single point with band energies, 3 runs (11 atoms, 288 k-points, spin-polarised): from 15 s (bands at 11 k-points) to 29 s (bands at 220 k-points) on 16 vCPUs (AMD EPYC), summing to 63 s.", "Our DFT code, PBEsol+U DFPT permittivity and Born charges with their ground state (11 atoms, 288 k-points, further k-points of its own for the field's response, spin-polarised): 1.9 min on 16 vCPUs (AMD EPYC).", "phonopy, phonon spectrum and thermal properties from given force constants (11 atoms): 4 s on 4 vCPUs (AMD EPYC).", "phonopy, phonon density of states from given force constants (11 atoms): 3 s on 4 vCPUs (AMD EPYC).", "phonopy, phonon dispersion from given force constants (11 atoms): 2 s on 4 vCPUs (AMD EPYC).", "Together these used 27 vCPU-hours."]}}